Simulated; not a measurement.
{"formula": "K2CuBr3", "space_group": "Pnma", "property": "infrared spectrum", "method": {"name": "r²SCAN+rVV10, from the harmonic vibrations at Γ and the Born charges, with the response to a field in r²SCAN", "program": "dft", "known_error": "In our tests of r²SCAN on 200 measured infrared and Raman lines of 41 crystals, half of the frequencies were within 1.6% and nine in ten within 7%, soft ones worst, but no intensity was compared with a measurement."}, "notes": ["By symmetry, the optical modes are 12Ag + 6B1g + 12B2g + 6B3g, seen in Raman spectra alone; 11B1u + 5B2u + 11B3u, seen in infrared spectra alone; and 6Au, seen in neither.", "Only a few kinds of bond are examined in naming a mode's motion, so it may also stretch others.", "The lines are at their harmonic, transverse frequencies. Stability away from Γ wasn't calculated. Intensities are areas, averaged over directions and for a mole of the formula as it's written. A relative one has the largest as 100, and is null where symmetry forbids the line. Brackets give the direction of the field that is absorbed. Only the main shares of the kinetic energy are given.", "The remaining notes are on the crystal's structure and ground state.", "r²SCAN binds monovalent Cu in halides too weakly against divalent Cu and the metal, by 0.3 to 0.5 eV for each Cu atom in our tests against measurement. So it makes the real CuCl, CuBr and CuI unstable, and halides with less Cu too stable.", "r²SCAN+rVV10 puts Cu's and Ag's filled d levels too high, so such a compound's gap is typically 1 to 2 eV too narrow, and can close."], "structure": {"cell": {"a": 12.457, "b": 4.255, "c": 13.088}, "sites": [["K", "4c", 0.0142, 0.25, 0.1773], ["K", "4c", 0.1772, 0.25, 0.5163], ["Cu", "4c", 0.2554, 0.25, 0.8036], ["Br", "4c", 0.131, 0.25, 0.948], ["Br", "4c", 0.2774, 0.25, 0.2093], ["Br", "4c", 0.4421, 0.25, 0.8624]], "relaxed_in": "r²SCAN+rVV10", "starting_structure": "a calculated one from the Materials Project"}, "values": {"infrared_active_lines": 27, "strongest_line_cm-1": 120, "its_intensity_km_per_mol": 101, "total_intensity_km_per_mol": 392, "highest_polar_longitudinal_frequency_cm-1": 180, "lines": [{"frequency_cm-1": 31, "symmetry": "B1g", "relative_intensity": null, "raman_active": true, "kinetic_energy": "Br 68%, K 19%"}, {"frequency_cm-1": 34, "symmetry": "B3g", "relative_intensity": null, "raman_active": true, "kinetic_energy": "Br 49%, Cu 43%"}, {"frequency_cm-1": 37, "symmetry": "Ag", "relative_intensity": null, "raman_active": true, "kinetic_energy": "Br 58%, Cu 28%"}, {"frequency_cm-1": 41, "symmetry": "Au", "relative_intensity": null, "raman_active": false, "kinetic_energy": "Br 52%, Cu 43%"}, {"frequency_cm-1": 43, "symmetry": "B1u (∥ c)", "relative_intensity": 0, "raman_active": false, "kinetic_energy": "Br 54%, Cu 34%"}, {"frequency_cm-1": 43, "symmetry": "Ag", "relative_intensity": null, "raman_active": true, "kinetic_energy": "Br 64%, Cu 26%"}, {"frequency_cm-1": 47, "symmetry": "B1g", "relative_intensity": null, "raman_active": true, "kinetic_energy": "Cu 48%, Br 41%"}, {"frequency_cm-1": 48, "symmetry": "Au", "relative_intensity": null, "raman_active": false, "kinetic_energy": "Br 65%, K 21%"}, {"frequency_cm-1": 49, "symmetry": "B3g", "relative_intensity": null, "raman_active": true, "kinetic_energy": "Br 72%, K 28%"}, {"frequency_cm-1": 49, "symmetry": "B3u (∥ a)", "relative_intensity": 0, "raman_active": false, "kinetic_energy": "Br 63%, K 27%"}, {"frequency_cm-1": 50, "symmetry": "B2g", "relative_intensity": null, "raman_active": true, "kinetic_energy": "Br 52%, Cu 38%"}, {"frequency_cm-1": 51, "symmetry": "B2u (∥ b)", "relative_intensity": 2, "raman_active": false, "kinetic_energy": "Cu 46%, Br 44%"}, {"frequency_cm-1": 52, "symmetry": "B3u (∥ a)", "relative_intensity": 0, "raman_active": false, "kinetic_energy": "Br 62%, Cu 36%"}, {"frequency_cm-1": 52, "symmetry": "Ag", "relative_intensity": null, "raman_active": true, "kinetic_energy": "Br 75%, K 20%"}, {"frequency_cm-1": 57, "symmetry": "B2g", "relative_intensity": null, "raman_active": true, "kinetic_energy": "Cu 51%, Br 47%"}, {"frequency_cm-1": 61, "symmetry": "Au", "relative_intensity": null, "raman_active": false, "kinetic_energy": "Br 77%, K 18%"}, {"frequency_cm-1": 62, "symmetry": "B1u (∥ c)", "relative_intensity": 0, "raman_active": false, "kinetic_energy": "Br 78%, K 16%"}, {"frequency_cm-1": 64, "symmetry": "B3g", "relative_intensity": null, "raman_active": true, "kinetic_energy": "Br 67%, Cu 22%"}, {"frequency_cm-1": 65, "symmetry": "B2g", "relative_intensity": null, "raman_active": true, "kinetic_energy": "Br 73%, K 23%"}, {"frequency_cm-1": 70, "symmetry": "Ag", "relative_intensity": null, "raman_active": true, "kinetic_energy": "Br 48%, Cu 27%, K 25%"}, {"frequency_cm-1": 71, "symmetry": "B1u (∥ c)", "relative_intensity": 0, "raman_active": false, "kinetic_energy": "Br 59%, Cu 29%"}, {"frequency_cm-1": 72, "symmetry": "B2u (∥ b)", "relative_intensity": 0, "raman_active": false, "kinetic_energy": "Br 99%"}, {"frequency_cm-1": 72, "symmetry": "B2g", "relative_intensity": null, "raman_active": true, "kinetic_energy": "Br 69%, K 27%"}, {"frequency_cm-1": 74, "symmetry": "B1g", "relative_intensity": null, "raman_active": true, "kinetic_energy": "Br 99%"}, {"frequency_cm-1": 76, "symmetry": "B3u (∥ a)", "relative_intensity": 0, "raman_active": false, "kinetic_energy": "Br 57%, Cu 28%"}, {"frequency_cm-1": 85, "symmetry": "B3u (∥ a)", "relative_intensity": 1, "raman_active": false, "kinetic_energy": "Br 76%, K 21%"}, {"frequency_cm-1": 87, "symmetry": "Ag", "relative_intensity": null, "raman_active": true, "kinetic_energy": "Br 68%, Cu 18%"}, {"frequency_cm-1": 89, "symmetry": "B2g", "relative_intensity": null, "raman_active": true, "kinetic_energy": "Br 90%"}, {"frequency_cm-1": 94, "symmetry": "B1u (∥ c)", "relative_intensity": 0, "raman_active": false, "kinetic_energy": "Br 62%, K 21%, Cu 17%"}, {"frequency_cm-1": 100, "symmetry": "B2g", "relative_intensity": null, "raman_active": true, "kinetic_energy": "K 61%, Br 23%, Cu 17%"}, {"frequency_cm-1": 103, "symmetry": "B1g", "relative_intensity": null, "raman_active": true, "kinetic_energy": "K 93%"}, {"frequency_cm-1": 105, "symmetry": "B2u (∥ b)", "relative_intensity": 0, "raman_active": false, "kinetic_energy": "K 95%"}, {"frequency_cm-1": 106, "symmetry": "B3u (∥ a)", "relative_intensity": 19, "raman_active": false, "kinetic_energy": "K 79%, Br 16%"}, {"frequency_cm-1": 107, "symmetry": "Ag", "relative_intensity": null, "raman_active": true, "kinetic_energy": "K 73%, Br 25%"}, {"frequency_cm-1": 108, "symmetry": "Au", "relative_intensity": null, "raman_active": false, "kinetic_energy": "K 71%, Br 20%"}, {"frequency_cm-1": 108, "symmetry": "B1u (∥ c)", "relative_intensity": 13, "raman_active": false, "kinetic_energy": "Br 49%, K 45%"}, {"frequency_cm-1": 115, "symmetry": "B3g", "relative_intensity": null, "raman_active": true, "kinetic_energy": "K 80%, Br 19%"}, {"frequency_cm-1": 115, "symmetry": "Au", "relative_intensity": null, "raman_active": false, "kinetic_energy": "K 74%, Br 26%"}, {"frequency_cm-1": 116, "symmetry": "B3g", "relative_intensity": null, "raman_active": true, "kinetic_energy": "K 72%, Br 28%"}, {"frequency_cm-1": 117, "symmetry": "B3u (∥ a)", "relative_intensity": 0, "raman_active": false, "kinetic_energy": "Br 58%, Cu 28%"}, {"frequency_cm-1": 117, "symmetry": "B1g", "relative_intensity": null, "raman_active": true, "kinetic_energy": "K 60%, Br 30%"}, {"frequency_cm-1": 117, "symmetry": "B1u (∥ c)", "relative_intensity": 4, "raman_active": false, "kinetic_energy": "K 73%, Br 25%"}, {"frequency_cm-1": 118, "symmetry": "Ag", "relative_intensity": null, "raman_active": true, "kinetic_energy": "Br 57%, Cu 30%"}, {"frequency_cm-1": 120, "symmetry": "Ag", "relative_intensity": null, "raman_active": true, "kinetic_energy": "K 71%, Br 25%"}, {"frequency_cm-1": 120, "symmetry": "B2u (∥ b)", "relative_intensity": 100, "raman_active": false, "kinetic_energy": "K 71%, Br 28%"}, {"frequency_cm-1": 121, "symmetry": "B1u (∥ c)", "relative_intensity": 53, "raman_active": false, "kinetic_energy": "K 72%, Br 21%"}, {"frequency_cm-1": 123, "symmetry": "B2g", "relative_intensity": null, "raman_active": true, "kinetic_energy": "K 72%, Br 24%"}, {"frequency_cm-1": 124, "symmetry": "B1u (∥ c)", "relative_intensity": 32, "raman_active": false, "kinetic_energy": "Br 50%, K 32%, Cu 18%"}, {"frequency_cm-1": 126, "symmetry": "B3u (∥ a)", "relative_intensity": 3, "raman_active": false, "kinetic_energy": "K 69%, Br 29%"}, {"frequency_cm-1": 131, "symmetry": "B2g", "relative_intensity": null, "raman_active": true, "kinetic_energy": "Br 48%, K 44%"}, {"frequency_cm-1": 134, "symmetry": "B3g", "relative_intensity": null, "raman_active": true, "kinetic_energy": "Br 65%, Cu 34%", "motion": "stretches Cu–Br"}, {"frequency_cm-1": 134, "symmetry": "B2u (∥ b)", "relative_intensity": 29, "raman_active": false, "kinetic_energy": "Br 65%, Cu 33%", "motion": "stretches Cu–Br"}, {"frequency_cm-1": 135, "symmetry": "B2g", "relative_intensity": null, "raman_active": true, "kinetic_energy": "K 65%, Br 32%"}, {"frequency_cm-1": 136, "symmetry": "Ag", "relative_intensity": null, "raman_active": true, "kinetic_energy": "K 66%, Br 30%"}, {"frequency_cm-1": 137, "symmetry": "Au", "relative_intensity": null, "raman_active": false, "kinetic_energy": "Br 60%, Cu 28%", "motion": "stretches Cu–Br"}, {"frequency_cm-1": 137, "symmetry": "B3u (∥ a)", "relative_intensity": 76, "raman_active": false, "kinetic_energy": "K 66%, Br 26%"}, {"frequency_cm-1": 139, "symmetry": "B1g", "relative_intensity": null, "raman_active": true, "kinetic_energy": "Br 59%, Cu 25%, K 16%", "motion": "stretches Cu–Br"}, {"frequency_cm-1": 140, "symmetry": "B3u (∥ a)", "relative_intensity": 14, "raman_active": false, "kinetic_energy": "K 49%, Br 33%, Cu 18%"}, {"frequency_cm-1": 140, "symmetry": "Ag", "relative_intensity": null, "raman_active": true, "kinetic_energy": "K 66%, Br 28%"}, {"frequency_cm-1": 146, "symmetry": "B1u (∥ c)", "relative_intensity": 17, "raman_active": false, "kinetic_energy": "K 66%, Br 29%"}, {"frequency_cm-1": 156, "symmetry": "B2g", "relative_intensity": null, "raman_active": true, "kinetic_energy": "K 73%, Br 24%"}, {"frequency_cm-1": 157, "symmetry": "B3u (∥ a)", "relative_intensity": 11, "raman_active": false, "kinetic_energy": "Br 70%, Cu 18%", "motion": "stretches Cu–Br"}, {"frequency_cm-1": 158, "symmetry": "B1u (∥ c)", "relative_intensity": 8, "raman_active": false, "kinetic_energy": "Br 62%, Cu 36%", "motion": "stretches Cu–Br"}, {"frequency_cm-1": 159, "symmetry": "Ag", "relative_intensity": null, "raman_active": true, "kinetic_energy": "Br 75%, Cu 16%", "motion": "stretches Cu–Br"}, {"frequency_cm-1": 160, "symmetry": "B2g", "relative_intensity": null, "raman_active": true, "kinetic_energy": "Br 64%, Cu 29%", "motion": "stretches Cu–Br"}, {"frequency_cm-1": 169, "symmetry": "B1u (∥ c)", "relative_intensity": 0, "raman_active": false, "kinetic_energy": "Br 49%, K 29%, Cu 21%", "motion": "stretches Cu–Br"}, {"frequency_cm-1": 169, "symmetry": "B3u (∥ a)", "relative_intensity": 5, "raman_active": false, "kinetic_energy": "Br 47%, Cu 27%, K 26%", "motion": "stretches Cu–Br"}, {"frequency_cm-1": 171, "symmetry": "B2g", "relative_intensity": null, "raman_active": true, "kinetic_energy": "Br 53%, Cu 38%", "motion": "stretches Cu–Br"}, {"frequency_cm-1": 171, "symmetry": "Ag", "relative_intensity": null, "raman_active": true, "kinetic_energy": "Br 48%, Cu 37%, K 16%", "motion": "stretches Cu–Br"}]}, "ground_state": {"method": "r²SCAN+rVV10", "program": "dft", "energy_above_hull_meV_per_atom": 3, "magnetic_order": "none"}, "notes_on_the_results": {"notes": ["The Born charges, as means over directions and each element's atoms, are 1.18 for K, 0.94 for Cu and −1.10 for Br. A line's dipole needn't follow from the mean Born charges, since their principal values run from −1.53 to −0.83 for Br."]}, "run_times": {"this_property": ["r²SCAN+rVV10 finite-difference Γ-point phonons with their ground state (24 atoms, 24 k-points): 4.6 min on 16 vCPUs (Intel Xeon).", "r²SCAN DFPT permittivity and Born charges with their ground state (24 atoms, 24 k-points, further k-points of its own for the field's response): 48 s on 16 vCPUs (AMD EPYC).", "Together these used 86 vCPU-minutes."]}}